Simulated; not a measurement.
{"formula": "RbV3O8", "space_group": "P2_1/m", "property": "surface energy and band edges", "of": {"face": "(0 1 1)", "termination": "O, with O at 0.10 Å and O at 0.47 Å beneath it as cut"}, "method": {"name": "r²SCAN on a slab, with HSE06 for the band edges that are marked so", "program": "dft", "known_error": "In our tests on ten faces, ionisation energies were on average 0.4 eV off in HSE06 and 0.8 in r²SCAN, and up to 1.1 and 1.7 too low (MgO), and seven faces' affinities 0.3 and 0.4 eV off on average, and up to 0.9 and 1.2; the surface energy is untested."}, "notes": ["The cut breaks 13.8 Rb–O (2.90 to 3.44 Å) and 3.5 V–O (1.94 Å) bonds per nm², for the two new faces together.", "The slab is bare and stoichiometric. A learned potential (PET-OMat) chose its cut and starting positions, from which r²SCAN relaxed it, with its middle held. A reconstruction may have been missed.", "The remaining notes are on the crystal's structure and ground state.", "In our tests on thirteen oxides of pentavalent V, the gap in r²SCAN was from 13% narrower than the measured one to 30% wider, and more often wider."], "caution": "The crystal's structure or ground state is in some doubt; see the notes after the results.", "values": {"surface_energy_J_per_m2": 0.32, "ionisation_energy_eV": 7.7, "electron_affinity_eV": 5.39, "ionisation_energy_hse06_eV": 8.43, "electron_affinity_hse06_eV": 4.97, "gap_at_face_eV": 2.31, "tensile_surface_stress_averaged_over_directions_N_per_m": 0.3, "outer_atoms_move_out_from_slab_middle_A": {"O": 0.06}}, "structure": {"cell": {"a": 5.01, "b": 8.426, "c": 7.934, "beta": 97.01}, "sites": [["Rb", "2e", 0.0571, 0.25, 0.4391], ["V", "2e", 0.0768, 0.25, 0.9296], ["V", "4f", 0.4386, 0.5548, 0.1814], ["O", "2e", 0.4189, 0.25, 0.749], ["O", "2e", 0.8871, 0.25, 0.0759], ["O", "4f", 0.1138, 0.6006, 0.2237], ["O", "4f", 0.3186, 0.088, 0.9949], ["O", "4f", 0.435, 0.5627, 0.6729]], "relaxed_in": "r²SCAN", "starting_structure": "a calculated one from the Materials Project", "slab": {"atoms": 72, "thickness_A": 17.3, "surface_cell": {"a": 5.01, "b": 11.57, "gamma": 94.8}}}, "ground_state": {"method": "r²SCAN", "program": "dft", "energy_above_hull_meV_per_atom": 0, "magnetic_order": "none"}, "notes_on_the_results": {"notes": ["The remaining notes are on the crystal's structure and ground state.", "Learned potentials relaxed some other structures of this formula and put them higher, and DFT didn't calculate them, so one may still be lower."]}, "run_times": {"this_property": ["The learned potential PET-OMat, first guess at the structure, which DFT may not use (24 atoms): 16 s on 4 vCPUs (Intel Xeon).", "The learned potential PET-OMat, screening and relaxations of candidate slabs, 3 runs (at most 128 atoms): from 2.8 min (1 face) to 7.8 min (13 faces) on 16 vCPUs, summing to 14 min.", "r²SCAN relaxation in a fixed cell (48 atoms, 8 k-points, cell with vacuum, 5 steps): 2.0 min on 4 vCPUs (Intel Xeon Platinum 8488C).", "r²SCAN single point, 3 runs: from 14 s (24 atoms, 40 k-points) to 40 s (48 atoms, 12 k-points, cell with vacuum) on 4 vCPUs, summing to 81 s.", "r²SCAN relaxation in a fixed cell, 7 runs (cell with vacuum): from 35 s (72 atoms, 8 k-points, 2 steps) to 2.4 min (72 atoms, 8 k-points, 9 steps) on 16 vCPUs, summing to 6.7 min.", "r²SCAN single point, 10 runs (cell with vacuum): from 9 s (48 atoms, 6 k-points) to 71 s (72 atoms, 8 k-points) on 16 vCPUs (Intel Xeon), summing to 4.3 min.", "r²SCAN single point, 2 runs: 24 s (24 atoms, 36 k-points) and 60 s (48 atoms, 6 k-points, cell with vacuum) on 4 vCPUs (Intel Xeon).", "r²SCAN single point with band energies, 4 runs (72 atoms, cell with vacuum): from 78 s (12 k-points, bands at 22 k-points) to 2.8 min (12 k-points, bands at 29 k-points) on 16 vCPUs (Intel Xeon), summing to 7.2 min.", "r²SCAN single point with band energies, 2 runs (24 atoms, bands at 1 k-point): 22 s (24 k-points) and 28 s (36 k-points) on 4 vCPUs (Intel Xeon).", "HSE06 single point with band energies (24 atoms, 36 k-points, bands at 2 k-points): 37 s on 16 vCPUs (Intel Xeon).", "HSE06 single point, 4 runs (48 atoms, 6 k-points, cell with vacuum): 45 s to 2.9 min each on 16 vCPUs, summing to 5.9 min.", "Together these used 11 vCPU-hours.", "These runs were for 4 cuts of its faces together."]}}